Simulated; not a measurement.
{"step": "H2O* + F* → HF* + OH*", "face": "Rh(111)", "about": "Part of a network of reactions for the thermal atomic layer deposition of Rh on itself. The slab was cut from the crystal at rev-vdW-DF2's lattice (a = 3.811 Å), and is 6.6 Å thick, with its lowest 50% of atoms held. In rev-vdW-DF2's tests of this slab with Cl, CO and an adatom, a finer k-mesh than the energies' moved an energy of adsorption by up to 0.01 eV (0.6%), a wider cell (where the site was the same) by 0.04 eV (2.1%), and more held layers by 0.06 eV (3.0%), where the percentages are of those energies' mean size. The clean slab has no moment in rev-vdW-DF2, but r²SCAN+rVV10 has a magnetic state that is 3 meV an atom lower, which isn't used.", "method": "Plane-wave PAW DFT in our DFT code. rev-vdW-DF2 made the structures and vibrations, from starts that learned potentials proposed, and r²SCAN+rVV10, optB88-vdW and RPBE are single points on those structures. optB88-vdW is close kin to rev-vdW-DF2, so their agreement shows little, and RPBE has no dispersion, so it binds large fragments too weakly. A star marks what is adsorbed. Each fragment is alone in its cell on a clean face, where a film that grows is crowded and rough. Energies are electronic, with no zero-point energy unless they say so. The slab is Rh64, with its lowest 32 atoms held, in a cell of 1.01 nm² by 22.5 Å, with a dipole correction. Its k-mesh is 2×2 shifted for structures and 3×3 shifted for energies, which are extrapolated from a Gaussian smearing of 0.2 eV. Each energy had a search for lower electronic states. rev-vdW-DF2's also tested for a magnet, and the other methods have spin only where it found one. Wavenumbers are with the slab held still, so by the reduced mass the stretch of a bond to one of its atoms is too low, by up to about half where that atom is much the lighter. Reactants and products are each at their lowest found, and apart, from runs that aren't among those timed here. Atoms count as bonded within 1.22 times the sum of their covalent radii plus 0.1 Å, and hollows of different stacking aren't told apart.", "search": "The learned potential PET-MAD began 18 scans and 40 guesses with the bonds half made, and refined the lowest, which it also tried at 24 other places. Another learned potential climbed from 32 copies of the lowest tops. DFT tried 3 of the lowest paths, and a lower one may exist. Moves between sites and conformers are taken to be faster than the step. One calculator jumped between all these structures, which is the likely cause of any warning on its trajectory's energy.", "known_errors": ["Against 15 barriers of small molecules on Ru, Rh, Ir and NiAl, derived from measurements (three are those of functionals that match molecular beams, one of them RPBE), the mean absolute error was 0.41 eV (46% of the mean size) in rev-vdW-DF2, 0.50 (55%) in r²SCAN+rVV10, 0.35 (39%) in optB88-vdW and 0.16 (18%) in RPBE. On average rev-vdW-DF2 put the 7 from the gas 0.56 eV (77%) too low, the 5 splittings on the surface 0.29 eV (31%) too low and the 3 recombinations 0.28 eV (22%) too high. In rev-vdW-DF2, 29 differences between them of over 0.2 eV (0.87 on average) were 58% off, and 86% had the right sign. So rev-vdW-DF2 missed our pass mark (0.2 eV and 25%, with differences under 50% off and 85% right in sign). RPBE met it. Trends between faces are barely tested. No measured case had a halogen, a precursor or a large ligand, or was on Mo or a silicide.", "A random 162 steps were searched again on PET-MAD alone, about three times as hard and from another seed. In rev-vdW-DF2 its top was over 0.1 eV lower (about 14% of a typical barrier) in 24, and that much higher in 11. Only 10 of the lower ones were converged saddles that lead to the products, and those were at most 0.5 eV lower.", "As a test of the program alone, VASP made r²SCAN+rVV10 single points on the same structures for 1099 steps of smaller fragments without spin. Its barriers differed from our DFT code's by a mean 0.004 eV (0.6% of their mean size), and by at most 0.03."], "outcome": "The top is a saddle that was converged on DFT's forces, with a negative curvature along its mode. DFT relaxations from its two sides gave the structures before and after it. Those could stop at 0.05 eV/Å, so either may be a shelf and no true minimum.", "top_above_the_reactants_eV": {"rev-vdW-DF2": 0.19, "r²SCAN+rVV10": 0.27, "optB88-vdW": 0.21, "RPBE": 0.16, "range": "0.11 eV, 53% of their mean size (0.08 eV without RPBE)"}, "reaction_energy_eV": {"rev-vdW-DF2": 0.18, "r²SCAN+rVV10": 0.29, "optB88-vdW": 0.21, "RPBE": 0.1, "range": "0.19 eV, 97% of their mean size (0.11 eV without RPBE)", "signs": "agree"}, "rates": {"about": "By transition-state theory, at kT/h over the highest in free energy of the top and the two sides, with no tunnelling, diffusion or count of equivalent paths. Where two fragments meet, a constant is per site, and is to be multiplied by both coverages. The adsorbate's atoms vibrate harmonically on a rigid slab, with imaginary modes and those under 50 cm⁻¹ raised to that, which understates the entropy of what is loosely bound.", "°C": [200, 300, 400], "forward": {"rev-vdW-DF2_zero_point_change_to_the_top_eV": -0.07, "rev-vdW-DF2_prefactor_over_the_top_at_300_°C_per_s": "7.3e+12", "log10_rate_constant_per_s": {"rev-vdW-DF2": [11.5, 11.8, 12.0], "r²SCAN+rVV10": [10.7, 11.2, 11.5], "optB88-vdW": [11.3, 11.6, 11.8], "RPBE": [11.9, 12.1, 12.3], "range": [1.2, 0.9, 0.8], "range_without_RPBE": [0.8, 0.6, 0.5]}}, "backward": {"rev-vdW-DF2_zero_point_change_to_the_top_eV": 0.01, "rev-vdW-DF2_prefactor_over_the_top_at_300_°C_per_s": "3.6e+12", "log10_rate_constant_per_s": {"rev-vdW-DF2": [12.4, 12.4, 12.4], "r²SCAN+rVV10": [12.8, 12.7, 12.7], "optB88-vdW": [12.4, 12.5, 12.5], "RPBE": [11.9, 12.0, 12.1], "range": [0.9, 0.7, 0.6], "range_without_RPBE": [0.4, 0.3, 0.3]}}}, "in_rev-vdW-DF2": {"apart": {"H2O*": "O to 1 Rh", "F*": "F to 3 Rh", "HF*": "no bond to the slab", "OH*": "O to 3 Rh"}, "along_the_path": {"before": {"eV_against_the_top_on_the_structures_mesh": -0.61, "parting_O1–H2_Å": 1.04, "forming_H2–F4_Å": 1.46, "bonded": "O to 1 Rh; F to 1 Rh"}, "top": {"eV_against_the_top_on_the_structures_mesh": 0.0, "parting_O1–H2_Å": 2.06, "forming_H2–F4_Å": 0.95, "bonded": "O to 3 Rh"}, "after": {"eV_against_the_top_on_the_structures_mesh": -0.18, "parting_O1–H2_Å": 2.79, "forming_H2–F4_Å": 0.96, "bonded": "O to 3 Rh"}}, "at_the_top": {"bonds_to_the_slab_Å": {"O1–Rh(s)": [2.16, 2.16, 2.23]}, "own_bonds_Å": {"O1–H3": 0.98, "H2–F4": 0.95}, "bader_charge_e": -0.54, "bader_charges_e": {"O1": -1.06, "H2": 0.67, "H3": 0.58, "F4": -0.72}, "work_function_eV": {"clean": 5.43, "with_it": 5.43}, "d_band_centre_of_the_bonded_atoms_when_clean_eV": -1.77, "largest_move_of_a_slab_atom_Å": 0.06, "wavenumbers_cm-1": "277i 37 41 110 127 224 309 398 492 626 3595 3614", "structure_Å": "O1 0.00 0.00 1.52; H2 -0.47 1.85 2.32; H3 0.18 -0.26 2.45; F4 -0.34 2.52 2.97; Rh(s) 1.34 0.80 0.03; Rh(s) -1.44 0.81 0.02; Rh(s) -0.04 -1.57 0.03"}}, "notes_on_the_results": {"doubts": ["The minimum just before the top, with the reactants side by side, lies 0.42 eV below them apart, so the barrier from there is that much higher."]}, "run_times": ["a search for a fragment's poses with the learned potential PET-MAD (67 atoms): 63 s on 16 vCPUs (AMD EPYC).", "a search for a step's saddles with the learned potential PET-MAD (68 atoms): 1,078 s on 16 vCPUs (Intel Xeon).", "rev-vdW-DF2 search for a saddle and its ends in our DFT code, with the learned potential PET-MAD choosing the steps, 2 runs (68 atoms): 488 to 1,038 s each on 16 vCPUs (AMD EPYC).", "rev-vdW-DF2 relaxation of a slab in our DFT code (64 atoms): 27 s on 16 vCPUs (AMD EPYC).", "rev-vdW-DF2 single point on a slab in our DFT code, with a search for lower electronic states, 3 runs (64 to 68 atoms): 21 to 361 s each on 16 vCPUs (AMD EPYC).", "r²SCAN+rVV10 single point on a slab in our DFT code, with a search for lower electronic states, 2 runs (64 to 68 atoms): 103 to 194 s each on 16 vCPUs (AMD EPYC).", "optB88-vdW single point on a slab in our DFT code, with a search for lower electronic states, 2 runs (64 to 68 atoms): 43 to 65 s each on 16 vCPUs (AMD EPYC).", "RPBE single point on a slab in our DFT code, with a search for lower electronic states, 2 runs (64 to 68 atoms): 26 to 59 s each on 16 vCPUs (AMD EPYC).", "searches for saddles and their ends with a learned potential, and not DFT (68 atoms): 11 s on one shared H100.", "rev-vdW-DF2 force constants of an adsorbate by finite differences in our DFT code (68 atoms): 402 s on 16 vCPUs (AMD EPYC)."]}